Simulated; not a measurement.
{"material": "amorphous Ge₂₄Se₇₆", "family": "infrared chalcogenide glasses", "design": {"base": "Se", "second": "Ge", "second_percent": 24, "third": null, "third_percent": 0, "fourth": null, "fourth_percent": 0}, "nominal_atomic_percent": {"Ge": 24.0, "Se": 76.0}, "method": "A learned potential (a NEP) cooled 6 melts of about 100 atoms (starting temperature 1200 K) at 0.7 K/ps, under 0.3 GPa, and another, PET-MAD, annealed them. r²SCAN+rVV10 then relaxed each glass's atoms and volume at 0 K. The melts were cooled under a load, which was chosen to bring six trial glasses near their measured densities. So fast a quench leaves more disorder than a real glass has, and the composition may really crystallise or unmix. VASP then calculated the cells in r²SCAN+rVV10 at one k-point, without spin. A cell counts as relaxed if no force is over 0.15 eV/Å. A learned potential proposes how the ions follow a strain or a field, and directions in which it slides are pinned. That can leave one cell's modulus a fifth too high. The moduli are Voigt's averages, an upper bound. Neighbours are counted within 0.4 Å of the sum of their covalent radii but not across four-membered rings, and their means are over the atoms. The mean bond length averages each kind of bond's median. The formation energy is from the elements' crystals and molecules, whose runs had their own cutoff and k-meshes, with no correction. The electrons' responses are plain r²SCAN's. The spectrum is of independent electrons on a finer mesh, with the empty bands raised by HSE06's shift. Tauc's line is fitted where α is 100,000 to 400,000 per cm. The index is at 1550 nm, from that spectrum alone. The index leaves out the defects' absorption, below the Tauc gap or under 0.25 eV in r²SCAN. A nearly gapless cell's index can be a fifth from the others'.", "check_against_measurements": {"summary": "Against measurements on chalcogenide films and glasses, this method's mean error, and its root-mean-square error in a change, were: density 3% low and 4% (32 cases, and 1 with no value); Young's modulus 14% low and 20% (32 cases); index 7% high and 11% (18 cases); dielectric constant κ 4% high and 24% (8 cases, and 2 with no value); Tauc gap 22% low and 29% (27 cases). Over amorphous materials of all sorts, they were 1% high and 2% for 50 bond lengths, and 1% high and 13% for 53 coordination numbers. Between like materials the Tauc gap did no better than predicting no change. There were too few cases to judge dielectric constant κ. No formation energy or thermal conductivity was compared.", "properties": {"density": {"bar": "met", "least_change_taken_as_resolved": "10%"}, "Young's modulus": {"bar": "missed, with an error in a change of 20%, against a bar of 13% and 44% for predicting no change", "least_change_taken_as_resolved": "22%"}, "refractive index": {"bar": "missed, with an error in a change of 11%, against a bar of 3.5% and 22% for predicting no change", "least_change_taken_as_resolved": "13%"}, "mean bond length": {"bar": "missed, with an error in a change of 2.7% among films, against a bar of 2% and 22% for predicting no change", "least_change_taken_as_resolved": "4%"}, "mean coordination number": {"bar": "missed, with an error in a change of 13% (15% among films), against a bar of 10% and 69% for predicting no change", "least_change_taken_as_resolved": "17%"}}, "failed": {"Tauc gap, between like materials": "an error in a change of 29%, against a bar of 9% and 24% for predicting no change"}}, "remarks": ["Tauc's line is fitted to the cells' mean r²SCAN spectrum of independent electrons, raised by that much, where α is 100,000 to 400,000 cm⁻¹."], "density_g_per_cm3": {"mean": 4.117, "standard_error": 0.033, "cells": 6}, "youngs_modulus_gpa": {"mean": 13.678, "standard_error": 0.42, "cells": 6}, "refractive_index": {"mean": 2.428, "standard_error": 0.023, "cells": 4}, "static_dielectric_constant": {"mean": 7.466, "standard_error": 0.138, "cells": 4}, "tauc_gap_ev": {"mean": 1.878, "standard_error": 0.045, "cells": 4}, "mean_coordination": {"mean": 2.48, "standard_error": 0.0, "cells": 6}, "mean_bond_length_angstrom": {"mean": 2.376, "standard_error": 0.001, "cells": 6}, "formation_energy_ev_per_atom": {"mean": -0.136, "standard_error": 0.003, "cells": 6}, "reuss_lower_bound_on_youngs_modulus_gpa": 11.672, "neighbours": {"Ge": {"Se": {"number": 4.0, "median_distance_angstrom": 2.382}}, "Se": {"Ge": {"number": 1.263, "median_distance_angstrom": 2.382}, "Se": {"number": 0.737, "median_distance_angstrom": 2.354}}}, "spectrum": {"note": "Near and below the gap it includes the defect states that so fast a quench leaves.", "photon_energy_ev": [0.9, 1.4, 1.9, 2.4, 2.9, 3.4, 3.9, 4.4, 4.9], "epsilon_2": [0.0, 0.0, 0.023, 1.307, 3.454, 5.624, 6.054, 5.261, 5.608]}, "notes_on_the_results": {"remarks": ["HSE06's highest filled and lowest empty levels at Γ, which may be a defect's, lie 1.93, 2.08, 2.03, 2.19 eV apart in the cells. It puts the six levels on each side of the gap 0.64 eV further apart, on average, than r²SCAN does.", "The cells' own indices are 2.440, 2.478, 2.424, 2.367, and those cells' mean density is 4.130 g/cm³."]}, "run_times": ["melt and quench on a learned NEP in LAMMPS, and an anneal on PET-MAD-S 1.6, 6 runs (100 atoms): 842 to 1,371 s each on 4 vCPUs (AMD EPYC).", "r²SCAN+rVV10 relaxation in VASP, 6 runs (100 atoms): 357 to 792 s each on 16 vCPUs (AMD EPYC, Intel Xeon).", "r²SCAN response to a field in VASP, 4 runs (100 atoms): 1,113 to 3,768 s each on 16 vCPUs (AMD EPYC, Intel Xeon).", "r²SCAN+rVV10 force constants in VASP, 4 runs (100 atoms): 443 to 735 s each on 16 vCPUs (AMD EPYC, Intel Xeon).", "r²SCAN+rVV10 elastic constants in VASP, 6 runs (100 atoms): 684 to 1,395 s each on 16 vCPUs (AMD EPYC, Intel Xeon).", "HSE06 levels in VASP, 4 runs (100 atoms): 178 to 234 s each on 16 vCPUs (AMD EPYC, Intel Xeon).", "r²SCAN optical spectrum in VASP, 4 runs (100 atoms): 435 to 684 s each on 16 vCPUs (AMD EPYC, Intel Xeon)."]}